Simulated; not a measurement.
{"material": "amorphous SiO₂/largely crystalline HfO₂ with an oxide layer of 50% Sc and 50% W", "family": "dipole layers between amorphous silica and largely crystalline hafnia", "design": {"dopant": "W", "codopant": "Sc", "share": 50}, "added_cations_1e14_per_cm2": {"Sc": 3.63, "W": 3.63}, "method": "Learned potentials made this structure. NEP89 quenched the two films, and PET-MAD relaxed them, and then, with every mass set to 25 u, melted the middle of the stack at 5000 K, held it at 3200 K for 4.5 ps, cooled it to 1400 K in 9 ps and then to 100 K, and relaxed it. r²SCAN at 500 eV (PAW, Γ point, dipole correction) then relaxed it for up to 12 steps, towards 0.12 eV/Å. Atoms tagged 0 stayed where the potentials put them, and those tagged 2 moved as one body. The undoped stacks' and crystalline oxides' values were calculated beforehand in the DFT code, with the same PAW files. A threshold shift is the vacuum step of a blank, which is the same stack with a layer of HfO₂, less this stack's.", "check_against_measurements": "This method missed its check: for six elements, differences between mean shifts were 0.32 V off, where 0.25 was allowed and predicting no change gives 0.44. That supports a large change's direction, and not its size. The other quantities are unchecked. Measured with Sc alone, in other stacks: −0.05 V for a whole film of its oxide, with fixed charge taken out (Adachi et al., ECS Transactions 11(4), 157, 2007). No measured shift was compared for W.", "limits": "There is no silicon channel, gate metal or fixed charge, and the layer was put at the interface by hand. The potentials have no explicit long-range electrostatics. PET-MAD's energies favour large dipoles more than r²SCAN's do, so it probably exaggerates differences between layers. The slab's free faces can set its gap. The melt's height is fixed by an assumed volume for each oxide, which the added thickness mostly repeats.", "note": "This is one small glass. Its step scatters from glass to glass by 0.6 to 1.2 V, depending on the layer, so only the mean of many is a prediction. A state's shares are as the DFT code divides it among the atoms, and another division would give other shares.", "zero_of_the_shifts": "The blank only adds HfO₂ to HfO₂, which should shift nothing, yet its vacuum step lies 0.26 ± 0.05 V from that of the stack with no layer, for an unknown cause. So the zero of these shifts is unsure by about that much, and those from the blank were mostly more negative than the measured ones. This layer's mean shift is negative from the blank and positive from the stack with no layer, so the calculation doesn't show which way it moves a threshold.", "threshold_shift_of_all_cells_V": {"mean": -0.121, "standard_error": 0.074, "cells": 128, "mean_from_the_stack_with_no_layer": 0.144}, "r2SCAN": {"vacuum_step_hafnia_less_silica_eV": -1.618, "slab_gap_eV": 2.852, "highest_filled_state_shares": {"O": 0.96, "Si": 0.03, "Hf": 0.0, "Sc": 0.01, "W": 0.0}, "lowest_empty_state_shares": {"O": 0.36, "Si": 0.0, "Hf": 0.04, "Sc": 0.03, "W": 0.57}, "threshold_shift_V": 0.844, "largest_force_left_eV_per_angstrom": 0.046, "dopants": {"Sc": {"effective_coordination_number": 5.46, "oxygen_bond_angstrom": 2.101, "share_of_its_oxygens_on_Si": 0.18, "share_of_its_oxygens_on_Hf": 0.68}, "W": {"effective_coordination_number": 5.0, "oxygen_bond_angstrom": 1.858, "share_of_its_oxygens_on_Si": 0.2, "share_of_its_oxygens_on_Hf": 0.5}}, "Si_O_Si_bridges": 43, "oxygens_on_one_Si": 10, "O_O_bonds": 0}, "structure_from_the_learned_potentials": {"cell_angstrom": [10.5, 10.5, 30.0], "elements": "O O O O O O Si O O O O Si O Si O O O O O O Si Si O O O Si O O Si Si O O Si O O O Si Si O O O Si O Si O Si O O O O O Si Si Si O O Si Si O Si O Si O Si O O O Si O O O Si O O O Hf O O O Hf Hf Hf O O O Hf Hf O O O O O O O O O O O Hf O O Hf O Hf O Hf O O Hf Hf O O Hf O O Hf Hf Hf O O O O O Hf Hf Hf O O O O O O Hf O O O Hf Hf O O Hf Hf O O O Sc O O O O O W Sc O Sc O O O Sc W O O O O W O O W O O", "tags": "10001101011011010100010001101011110100110100101110011000110110110010001012112222121121221212222111111221211221212112211222212111121221121112221211111111111111111111111111", "positions_angstrom": [[9.257, 1.417, 18.968], [0.661, 9.747, 8.33], [6.392, 0.08, 6.065], [7.056, 6.276, 7.955], [8.803, 2.139, 9.638], [6.419, 4.845, 9.874], [3.548, 4.322, 8.577], [0.965, 4.236, 12.546], [1.014, 5.761, 5.707], [1.358, 9.678, 10.997], [3.626, 9.208, 12.033], [2.032, 4.522, 6.006], [2.357, 1.264, 12.253], [6.343, 8.905, 9.997], [0.21, 8.219, 6.212], [7.747, 8.619, 10.78], [8.786, 9.761, 7.055], [3.832, 5.426, 9.729], [6.623, 9.384, 8.479], [3.448, 2.837, 9.224], [7.683, 5.137, 8.886], [5.073, 9.803, 12.449], [4.848, 4.446, 7.607], [6.923, 8.059, 6.13], [3.56, 4.6, 5.354], [10.383, 5.598, 9.58], [5.191, 5.758, 11.985], [0.083, 6.417, 8.118], [1.471, 10.463, 9.563], [8.781, 2.547, 8.079], [5.522, 7.484, 10.018], [2.686, 6.24, 12.542], [2.302, 10.152, 12.268], [4.621, 0.194, 13.781], [0.452, 0.403, 5.952], [0.278, 6.657, 13.38], [10.4, 6.648, 6.508], [6.131, 1.59, 6.632], [0.175, 3.967, 9.82], [9.928, 2.047, 11.912], [1.228, 3.154, 5.557], [1.144, 5.8, 12.279], [7.602, 1.926, 7.192], [0.953, 1.858, 6.518], [0.738, 6.288, 10.764], [5.069, 4.354, 6.001], [8.801, 5.758, 9.886], [5.642, 10.102, 10.902], [8.962, 4.211, 18.927], [2.431, 1.623, 7.127], [10.278, 2.245, 7.572], [10.255, 2.469, 10.352], [7.842, 8.782, 12.387], [3.51, 1.493, 8.32], [5.62, 2.829, 5.68], [5.017, 1.381, 7.786], [3.311, 0.041, 14.788], [3.966, 5.334, 12.938], [8.871, 6.285, 6.022], [5.268, 5.912, 10.369], [0.87, 1.444, 9.82], [7.275, 6.494, 6.363], [3.679, 3.793, 13.124], [9.358, 6.766, 14.093], [2.263, 4.556, 7.618], [8.531, 4.134, 7.947], [6.078, 4.267, 18.999], [10.399, 9.663, 6.884], [6.222, 5.468, 5.608], [3.064, 0.186, 9.129], [0.03, 2.142, 14.543], [7.186, 9.444, 6.944], [8.824, 5.277, 14.606], [4.069, 10.243, 24.634], [8.406, 3.262, 16.416], [0.476, 0.131, 19.077], [9.306, 2.596, 22.632], [7.565, 7.803, 24.588], [7.571, 10.246, 24.636], [5.816, 3.844, 24.216], [5.879, 2.836, 20.533], [7.568, 1.186, 23.111], [0.756, 1.792, 17.418], [7.596, 1.494, 20.938], [4.067, 2.55, 24.583], [2.322, 2.981, 20.453], [4.072, 6.43, 23.11], [9.318, 0.066, 22.822], [4.032, 4.25, 17.092], [4.066, 4.993, 24.642], [7.544, 9.199, 20.655], [2.312, 2.59, 22.631], [0.572, 4.99, 24.646], [9.313, 7.844, 22.631], [5.82, 0.067, 22.819], [4.137, 3.977, 20.609], [7.953, 0.157, 17.123], [3.0, 1.86, 18.76], [4.206, 0.231, 19.431], [7.464, 6.617, 21.026], [2.044, 9.908, 13.904], [5.821, 9.095, 24.208], [5.814, 2.594, 22.628], [9.244, 9.168, 16.629], [7.566, 4.995, 24.646], [9.327, 2.827, 20.469], [3.849, 6.708, 17.378], [0.562, 2.548, 24.587], [9.315, 3.845, 24.221], [4.274, 5.333, 19.04], [5.82, 5.314, 22.826], [4.098, 1.474, 21.021], [7.568, 6.433, 23.116], [6.03, 6.644, 19.091], [4.058, 9.237, 20.83], [2.322, 9.092, 24.209], [0.572, 6.427, 23.114], [5.793, 8.125, 20.491], [7.869, 1.912, 13.857], [2.328, 7.839, 22.624], [7.561, 2.552, 24.589], [4.075, 7.801, 24.582], [9.32, 5.318, 22.834], [2.239, 8.113, 20.518], [4.068, 1.181, 23.108], [2.481, 2.684, 16.973], [0.626, 6.728, 21.004], [9.09, 6.634, 19.208], [0.725, 1.47, 20.697], [0.577, 7.798, 24.58], [5.734, 9.468, 18.904], [2.32, 5.312, 22.824], [9.319, 9.097, 24.214], [2.267, 4.438, 18.896], [0.501, 3.979, 20.65], [0.57, 10.239, 24.639], [7.51, 0.154, 19.179], [2.341, 8.362, 17.156], [2.489, 9.694, 18.859], [2.316, 0.064, 22.82], [0.567, 1.18, 23.113], [2.318, 3.844, 24.216], [9.297, 9.356, 18.777], [5.821, 7.843, 22.624], [1.966, 6.877, 15.779], [0.485, 5.542, 19.277], [4.342, 5.853, 14.53], [9.274, 7.501, 15.548], [8.868, 10.016, 12.686], [5.863, 1.475, 19.048], [9.473, 0.006, 15.147], [3.254, 5.595, 15.948], [2.003, 2.814, 13.433], [0.577, 9.322, 20.615], [9.356, 8.142, 20.571], [8.335, 7.407, 13.054], [0.646, 9.473, 17.084], [2.952, 1.559, 15.366], [9.473, 1.612, 16.513], [9.348, 1.183, 13.488], [2.077, 4.212, 15.568], [10.472, 5.247, 17.095], [3.52, 9.579, 16.074], [3.946, 6.687, 20.664], [7.584, 5.488, 19.496], [6.357, 8.991, 13.041], [7.587, 5.777, 17.349], [8.87, 4.964, 16.433], [1.713, 7.206, 18.765], [7.601, 4.107, 20.883]]}, "structure_after_r2SCAN": {"cell_angstrom": [10.5, 10.5, 30.0], "elements": "O O O O O O Si O O O O Si O Si O O O O O O Si Si O O O Si O O Si Si O O Si O O O Si Si O O O Si O Si O Si O O O O O Si Si Si O O Si Si O Si O Si O Si O O O Si O O O Si O O O Hf O O O Hf Hf Hf O O O Hf Hf O O O O O O O O O O O Hf O O Hf O Hf O Hf O O Hf Hf O O Hf O O Hf Hf Hf O O O O O Hf Hf Hf O O O O O O Hf O O O Hf Hf O O Hf Hf O O O Sc O O O O O W Sc O Sc O O O Sc W O O O O W O O W O O", "tags": "10001101011011010100010001101011110100110100101110011000110110110010001012112222121121221212222111111221211221212112211222212111121221121112221211111111111111111111111111", "positions_angstrom": [[9.541, 1.411, 18.746], [0.661, 9.747, 8.33], [6.392, 0.08, 6.065], [7.056, 6.276, 7.955], [8.815, 2.14, 9.635], [6.412, 4.81, 9.827], [3.548, 4.322, 8.577], [1.091, 4.261, 12.49], [1.014, 5.761, 5.707], [1.424, 9.66, 11.002], [3.741, 9.188, 11.993], [2.032, 4.522, 6.006], [2.472, 1.25, 12.177], [6.375, 8.877, 9.967], [0.21, 8.219, 6.212], [7.792, 8.545, 10.698], [8.786, 9.761, 7.055], [3.837, 5.43, 9.722], [6.623, 9.384, 8.479], [3.448, 2.837, 9.224], [7.683, 5.137, 8.886], [5.191, 9.796, 12.388], [4.848, 4.446, 7.607], [6.923, 8.059, 6.13], [3.56, 4.6, 5.354], [10.395, 5.593, 9.56], [5.337, 5.785, 11.907], [0.083, 6.417, 8.118], [1.483, 10.447, 9.563], [8.781, 2.547, 8.079], [5.513, 7.49, 9.952], [2.833, 6.233, 12.44], [2.426, 10.144, 12.226], [4.794, 0.253, 13.668], [0.452, 0.403, 5.952], [0.457, 6.724, 13.275], [10.4, 6.648, 6.508], [6.131, 1.59, 6.632], [0.203, 3.969, 9.78], [9.994, 2.098, 11.871], [1.228, 3.154, 5.557], [1.284, 5.814, 12.192], [7.602, 1.926, 7.192], [0.953, 1.858, 6.518], [0.81, 6.284, 10.697], [5.069, 4.354, 6.001], [8.812, 5.74, 9.891], [5.743, 10.112, 10.861], [9.291, 4.213, 18.726], [2.431, 1.623, 7.127], [10.278, 2.245, 7.572], [10.283, 2.478, 10.306], [7.933, 8.764, 12.289], [3.51, 1.493, 8.32], [5.62, 2.829, 5.68], [5.017, 1.381, 7.786], [3.509, 0.126, 14.695], [4.115, 5.326, 12.825], [8.871, 6.285, 6.022], [5.295, 5.918, 10.299], [0.878, 1.425, 9.8], [7.275, 6.494, 6.363], [3.826, 3.787, 12.992], [9.522, 6.747, 13.954], [2.263, 4.556, 7.618], [8.531, 4.134, 7.947], [6.376, 4.249, 18.773], [10.399, 9.663, 6.884], [6.222, 5.468, 5.608], [3.064, 0.186, 9.129], [0.203, 2.092, 14.44], [7.186, 9.444, 6.944], [9.036, 5.224, 14.386], [4.37, 10.247, 24.389], [8.702, 3.232, 16.252], [0.752, 0.112, 18.875], [9.606, 2.6, 22.388], [7.866, 7.807, 24.344], [7.872, 10.25, 24.392], [6.117, 3.848, 23.972], [6.157, 2.827, 20.289], [7.868, 1.19, 22.866], [1.036, 1.795, 17.266], [7.887, 1.506, 20.7], [4.367, 2.554, 24.339], [2.613, 2.98, 20.221], [4.372, 6.434, 22.866], [9.619, 0.07, 22.578], [4.337, 4.307, 16.883], [4.366, 4.998, 24.397], [7.819, 9.2, 20.437], [2.612, 2.594, 22.386], [0.872, 4.994, 24.401], [9.614, 7.848, 22.386], [6.121, 0.071, 22.574], [4.411, 3.987, 20.35], [8.216, 0.134, 16.935], [3.31, 1.861, 18.544], [4.489, 0.223, 19.185], [7.775, 6.624, 20.783], [2.235, 9.93, 13.878], [6.121, 9.099, 23.964], [6.115, 2.598, 22.383], [9.474, 9.124, 16.453], [7.867, 4.999, 24.401], [9.637, 2.824, 20.236], [4.104, 6.759, 17.194], [0.862, 2.552, 24.342], [9.616, 3.849, 23.976], [4.6, 5.336, 18.794], [6.12, 5.318, 22.582], [4.403, 1.474, 20.781], [7.869, 6.438, 22.871], [6.32, 6.637, 18.868], [4.343, 9.25, 20.597], [2.622, 9.096, 23.964], [0.873, 6.432, 22.869], [6.067, 8.131, 20.253], [8.006, 1.847, 13.862], [2.628, 7.843, 22.379], [7.861, 2.556, 24.344], [4.376, 7.805, 24.337], [9.62, 5.322, 22.589], [2.518, 8.113, 20.281], [4.368, 1.185, 22.864], [2.705, 2.764, 16.844], [0.917, 6.723, 20.763], [9.374, 6.638, 18.949], [1.012, 1.474, 20.477], [0.877, 7.802, 24.336], [6.019, 9.457, 18.67], [2.62, 5.316, 22.579], [9.62, 9.101, 23.969], [2.52, 4.388, 18.603], [0.809, 3.983, 20.428], [0.87, 10.243, 24.395], [7.786, 0.15, 18.971], [2.581, 8.405, 16.936], [2.744, 9.697, 18.665], [2.617, 0.068, 22.575], [0.868, 1.184, 22.869], [2.618, 3.848, 23.972], [9.578, 9.35, 18.587], [6.121, 7.847, 22.379], [2.233, 6.95, 15.558], [0.764, 5.534, 19.029], [4.582, 5.875, 14.372], [9.446, 7.409, 15.446], [8.921, 10.039, 12.522], [6.148, 1.471, 18.813], [9.7, -0.091, 14.95], [3.488, 5.639, 15.777], [2.141, 2.824, 13.338], [0.857, 9.322, 20.423], [9.643, 8.128, 20.336], [8.48, 7.421, 12.968], [0.878, 9.487, 16.871], [3.136, 1.65, 15.207], [9.741, 1.573, 16.36], [9.472, 1.145, 13.396], [2.307, 4.27, 15.418], [10.739, 5.243, 16.856], [3.789, 9.713, 16.004], [4.228, 6.701, 20.417], [7.887, 5.477, 19.276], [6.457, 8.948, 12.972], [7.84, 5.718, 17.159], [9.132, 4.941, 16.219], [1.948, 7.228, 18.527], [7.895, 4.116, 20.659]]}, "run_times": ["melt and quench of 2 cells with the learned potential PET-MAD, 64 runs (170 atoms): 4,254 to 5,451 s each on 4 vCPUs (AMD EPYC).", "r²SCAN relaxation, 128 runs (170 atoms): 150 to 1,060 s each on 16 vCPUs (AMD EPYC, Intel Xeon).", "HSE06 single point, 4 runs (170 atoms): 448 to 1,343 s each on 16 vCPUs (AMD EPYC, Intel Xeon)."]}